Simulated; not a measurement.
{"formula": "YAgAu2Ga2", "space_group": "P-3m1", "property": "relaxed structure and formation energy", "method": {"name": "r²SCAN", "program": "our DFT code", "known_error": "On alloys and other crystals with few anions or none in our tests, it missed measured formation enthalpies by 0.05 eV per atom and volumes by 1.5% on average. Its competing phases and elements may have used any of our builds. Put on one zero, their energies agreed within 0.13 meV per atom in nine of ten, but about one magnetic run in fifty ended in another state."}, "notes": ["A learned potential took the relaxation's first steps, and DFT finished it. No distortion of lower symmetry was looked for, except any that an order of spins or orbitals brings, so the crystal may be unstable against one.", "The values with spin–orbit coupling rest on a further run, with no atom moved. All the others leave it out. In our tests on six compounds, our DFT code and VASP differed by 0.01 eV per atom on average in the coupling's effect on the formation energy.", "The hull is built from a list of measured and predicted phases of these elements, in the same method. Most of those were relaxed by a learned potential and then loosely by DFT, which in a few left the potential's cell as it was.", "In our tests the cohesive energies of 22 transition metals missed by 0.4 eV per atom on average, and a compound carries its elements' errors in proportion.", "The states at the Fermi level are averaged over about 0.1 eV.", "The formation energy is relative to hcp Y (ferromagnetic in r²SCAN, unlike the real metal; the moments lower that metal by about 40 meV per Y atom), fcc Ag, fcc Au and α-Ga.", "Our list of phases has no other structure of this formula, so none was compared."], "values": {"formation_energy_eV_per_atom": -0.533, "energy_above_hull_meV_per_atom": 23, "cohesive_energy_eV_per_atom": 3.79, "band_gap_eV": 0.0, "states_at_fermi_level_per_eV_per_atom": 0.44, "unenhanced_sommerfeld_coefficient_mJ_per_K2_per_mol_of_atoms": 1.03, "density_g_per_cm3": 10.6, "volume_Å3_per_atom": 19.07, "magnetic_order": "none", "formation_energy_with_spin_orbit_eV_per_atom": -0.551, "band_gap_with_spin_orbit_eV": 0.0, "states_at_fermi_level_with_spin_orbit_per_eV_per_atom": 0.43, "dimensions_of_bonding": 3, "is_polar": false, "nearest_neighbours_Å": {"Au–Ga": 2.57, "Ag–Ga": 2.92, "Y–Au": 3.13}, "neighbours": {"Y": "6 Au at 3.13 Å, 6 Ga at 3.22 Å and 2 Ag at 3.35 Å", "Ag": "6 Ga at 2.92 Å, 6 Au at 3.00 Å and 2 Y at 3.35 Å", "Au": "4 Ga (3 at 2.57 and 1 at 2.94 Å), 3 Ag at 3.00 Å and 3 Y at 3.13 Å", "Ga": "4 Au (3 at 2.57 and 1 at 2.94 Å), 3 Ag at 2.92 Å and 3 Y at 3.22 Å"}, "shortest_distances_of_other_pairs_Å": {"Ga–Ga": 3.79}, "lowest_mixture_of_other_formulas": [{"formula": "YAu2Ga2", "space_group": "P4/nmm", "share_of_atoms": 0.833, "formation_energy_eV_per_atom": -0.667, "structure_is_from": "OQMD"}, {"formula": "Ag", "share_of_atoms": 0.167}], "energy_above_that_mixture_meV_per_atom": 23}, "structure": {"cell": {"a": 4.442, "c": 6.693}, "sites": [["Y", "1a", 0, 0, 0], ["Ag", "1b", 0, 0, 0.5], ["Au", "2d", "1/3", "2/3", 0.2686], ["Ga", "2d", "1/3", "2/3", 0.7084]], "relaxed_in": "r²SCAN", "before_relaxation": {"source": "a calculated one from the Alexandria database", "space_group": "P-3m1", "cell": {"a": 4.528, "c": 6.577}, "sites": [["Y", "1a", 0, 0, 0], ["Ag", "1b", 0, 0, 0.5], ["Au", "2d", "1/3", "2/3", 0.2653], ["Ga", "2d", "1/3", "2/3", 0.7195]]}}, "notes_on_the_results": {"notes": ["No lower state came from starting with parallel or opposed spins."]}, "run_times": {"relaxation_and_ground_state": ["The learned potential PET-MAD, first guess at the structure, which DFT may not use (6 atoms): 11 s on 4 vCPUs (AMD EPYC).", "Our DFT code, r²SCAN single point, 8 runs: from 8 s (6 atoms, 100 k-points, spin-polarised) to 23 s (12 atoms, 192 k-points, spin-polarised, light settings) on 4 vCPUs (AMD EPYC), summing to 96 s.", "Our DFT code, r²SCAN single point, 2 runs (12 atoms, spin-polarised, light settings): 13 s (256 k-points) and 13 s (192 k-points) on 16 vCPUs (AMD EPYC).", "Our DFT code, r²SCAN relaxation (6 atoms, 450 k-points, 7 steps): 27 s on 4 vCPUs (AMD EPYC).", "Our DFT code, r²SCAN relaxation (6 atoms, 972 k-points, 6 steps): 15 s on 16 vCPUs (AMD EPYC).", "Our DFT code, r²SCAN single point with band energies (6 atoms, 450 k-points, bands at 254 k-points): 21 s on 4 vCPUs (AMD EPYC).", "Our DFT code, r²SCAN single point with density of states (6 atoms, 240 k-points, 1,920-point k-mesh for the density of states): 11 s on 4 vCPUs (AMD EPYC).", "Our DFT code, r²SCAN+SOC single point with density of states (6 atoms, 240 k-points, 1,920-point k-mesh for the density of states): 19 s on 16 vCPUs (AMD EPYC).", "Together these used 27 vCPU-minutes."]}}